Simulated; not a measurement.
{"formula": "Ti2CuZn", "space_group": "P4/mmm", "property": "plasma frequency and Fermi velocity", "method": {"name": "r²SCAN", "program": "The DFT code and BoltzTraP2 26.3.1", "known_error": "In our tests on 28 metals, its plasma frequencies missed the measured ones by 13% in the median and were mostly too high, most of all in the magnets Fe and FeSn, at 1.7 and 2.6 times the measured."}, "notes": ["BoltzTraP2 interpolated the bands from 396 irreducible k-points. The sums over the Fermi surface are at 300 K, without spin–orbit coupling. The plasma frequency is Drude's, unscreened. All electrons are taken to have one mean free path λ, which isn't calculated. Correlations that make electrons heavier are left out.", "These are the figures of the magnetic order that is given, and can change much with that order.", "The remaining notes are on the crystal's structure and ground state.", "r²SCAN can give a metal moments that are too large, or that the real one lacks, and can choose the wrong order."], "caution": "The crystal's structure or ground state is in some doubt; see the notes after the results.", "values": {"plasma_frequency_eV": 2.86, "rms_fermi_velocity_1e5_m_per_s": 2.66, "resistivity_times_mean_free_path_1e-16_ohm_m2": 16.9, "lowest_plasma_frequency_eV": 2.07, "highest_plasma_frequency_eV": 3.19, "resistivity_times_mean_free_path_along_best_axis_1e-16_ohm_m2": 13.9, "resistivity_times_mean_free_path_along_worst_axis_1e-16_ohm_m2": 30.4}, "structure": {"cell": {"a": 3.059, "c": 6.391}, "sites": [["Ti", "2g", 0, 0, 0.2362], ["Cu", "1c", 0.5, 0.5, 0], ["Zn", "1d", 0.5, 0.5, 0.5]], "relaxed_in": "r²SCAN", "starting_structure": "a calculated one from the Alexandria database"}, "ground_state": {"method": "r²SCAN", "program": "dft", "energy_above_hull_meV_per_atom": 50, "magnetic_order": "antiferromagnetic", "kind_of_order_is_decided_in_this_method": false}, "notes_on_the_results": {"notes": ["The plasma frequency is 3.19 eV in the ab plane and 2.07 along c, with a root mean square of 2.86. On their own k-mesh, these sums have 0.66 states per eV and atom at the Fermi level.", "The resistivity times λ is 13.9 × 10⁻¹⁶ Ω m² in the ab plane and 30.4 along c, with a harmonic mean of 16.9.", "The remaining notes are on the crystal's structure and ground state.", "Started from a learned potential's guess instead, DFT relaxes the crystal into another form, with space group P4/mmm and 14.80 Å³ per atom, which is 11 meV per atom lower, and which the energy above the hull doesn't count.", "The magnetic order is undecided, since the lowest states are too close to rank with confidence."]}, "run_times": {"this_property": ["r²SCAN single point with band energies, 5 runs (8 atoms, 1,936 k-points, spin-polarised): from 14 s (bands at 84 k-points) to 25 s (bands at 396 k-points) on 16 vCPUs (Intel Xeon), summing to 97 s.", "BoltzTraP2, band interpolation and Boltzmann transport, 3 runs (8 atoms): from 6 s (10 bands, 396 irreducible k-points) to 8 s (12 bands, 180 irreducible k-points) on 4 vCPUs (Intel Xeon), summing to 21 s.", "Together these used 27 vCPU-minutes."]}}